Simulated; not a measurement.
{"formula": "Zr2N2Se", "space_group": "P6_3/mmc", "property": "point defect", "of": {"defect": "O on N's site"}, "method": {"name": "HSE06 supercell at one k-point, with the atoms held where r²SCAN left them after a search in PBEsol, and corrected for its size", "program": "VASP 6.6.1, with our DFT code for the band gap and the permittivities, and pydefect 0.10.1 for the correction"}, "notes": ["Charges from +1 to −1 were calculated, in a supercell of 70 atoms whose images lie 9.7 Å apart. There, at one mean-value k-point, away from Γ, VASP relaxed ten defect structures with PBEsol, and then, with r²SCAN, the best at each charge that the defect held. A relaxation stops, often at its first step in the second functional, once it is predicted to gain under 4 meV more in the first or 8 meV in the second, and that gain is counted. One that runs out of steps may have up to 50 meV left. The size correction (after Kumagai and Oba) uses a static permittivity of 21 to 28 by axis.", "Only the nearest neighbours are listed, so longer bonds may be left out.", "A shallow level's depth isn't the hybrid's own, since the model takes its mass and permittivity from the study in r²SCAN."], "caution": "Some of these results are doubtful; see the notes after them.", "values": {"host_band_gap_eV": 1.16, "stable_charges": [1, 0], "transition_levels": [{"charges": "+1/0", "above_valence_band_eV": 1.14, "below_conduction_band_eV": 0.01, "kind": "shallow donor"}]}, "structure": {"cell": {"a": 3.653, "c": 13.259}, "sites": [["Zr", "4f", "1/3", "2/3", 0.0982], ["N", "4f", "1/3", "2/3", 0.5658], ["Se", "2b", 0, 0, 0.25]], "relaxed_in": "r²SCAN", "starting_structure": "a calculated one from the Materials Project"}, "ground_state": {"method": "r²SCAN", "program": "our DFT code", "energy_above_hull_meV_per_atom": 0, "magnetic_order": "none"}, "notes_on_the_results": {"notes": ["VASP then ran HSE06 on two of the defect's structures and on the perfect cell, with the atoms held. Those are the states that were stable in r²SCAN or might become so, and the hybrid hasn't tested any other charge. The valence-band top is the perfect cell's highest level, moved by r²SCAN's step from its k-point to the true top, and the gap of 1.2 eV is HSE06's by our DFT code.", "As the Fermi level rises through the gap, the defect's charge goes from +1 to 0. (+1/0) is shallow: no deeper state of its electron was found, and a hydrogen-like model with a calculated band mass of 0.42 free-electron masses binds it by roughly 0.011 eV. No negative state was found to be stable in the gap.", "Counting from the valence-band top, the study from r²SCAN's energies, in the same gap, has (+1/0) shallow, about 0.011 eV from the conduction-band bottom by a hydrogen-like model.", "At a charge of +1, it has 4 Zr at 2.19 to 2.26 Å, where N had 4 Zr at 2.16 Å.", "At a charge of −1 the extra electrons spread widely from each of the search's usual starting structures that settled in PBEsol, whose conduction band lies too low. So four distorted starting structures were relaxed again at a k-point where that band lies 0.92 eV higher. None gave a settled structure with those electrons localised in the gap. A DX centre isn't ruled out.", "The remaining notes are on the crystal's structure and ground state.", "Learned potentials relaxed some other structures of this formula and put them higher, and DFT didn't calculate them, so one may still be lower.", "At its size, the gap in r²SCAN is typically 20 to 40% too narrow, by our tests, and can be under half the real one."], "on_the_method": {"known_error": "Twenty donors' levels were 0.13 eV from measured ones on average, but the eight deeper than 0.1 eV were 0.3 off and the worst 1.2."}}, "run_times": {"this_property": ["Our DFT code, r²SCAN single point (10 atoms, 98 k-points): 6 s on 4 vCPUs (Intel Xeon Platinum 8488C).", "Our DFT code, HSE06 single point with band energies (10 atoms, 128 k-points, bands at 1 k-point): 42 s on 16 vCPUs (Intel Xeon).", "Our DFT code, r²SCAN single point with band energies (10 atoms, 192 k-points, bands at 4 k-points): 6 s on 4 vCPUs (Intel Xeon).", "Our DFT code, r²SCAN DFPT Γ-point phonons, permittivity and Born charges with their ground state (10 atoms, 128 k-points, further k-points of its own for the field's response): 19 s on 16 vCPUs (AMD EPYC).", "pydefect, finite-size charge corrections, 10 runs: 2 to 3 s each on 4 vCPUs (AMD EPYC), summing to 24 s.", "Its runs, timed or not, include those on the perfect crystal, and the semilocal search for the defect's structures."]}}